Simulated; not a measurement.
{"formula": "CdS", "space_group": "P6_3mc", "property": "a dopant's or impurity's charge states, levels and formation energy", "of": {"defect": "O on S's site"}, "series": ["Guests on S's site in CdS (P6_3mc)", "O on S's site in different crystals"], "results": {"r²SCAN+rVV10": {"method": {"name": "r²SCAN+rVV10 supercell at one k-point, searched from several starting structures in PBEsol, corrected for its size, and set against HSE06's band edges, with the energies of the states that are stable or nearly so from a larger supercell of 96 atoms", "program": "VASP 6.6.1 for the supercells and the alignment of the band edges, and our DFT code for the host's permittivities, gap in HSE06 and competing phases, with our own scripts for the search, the relaxations and the size correction", "known_error": "As it's run here, against 16 measured levels of s and p elements on a site (12 in Si or Ge), this method was 0.09 eV off on average, or 7% of the gap (34% at worst), where guessing mid-gap is 31% off. That passed our mark. It gave no value for 2 more. The tests of the method as it's run here weren't blind: the calculation, and our rules for which values count, were refined after results on those cases had been seen, though nothing was fitted to them. Formation energies were checked only for 8 interstitial 3d metals in Si, and were 0.43 eV (16%) from measured ones on average, and mostly too low.", "formation_energies": "They are VASP's, all raised by 0.16 eV, which is our DFT code's difference from it on single points at a charge of 0, each with its own elements. That is because VASP's PAW files here are lighter."}, "values": {"host_band_gap_in_HSE06_eV": 2.23, "stable_charges": [0], "transition_levels": [], "formation_energy_with_fermi_level_at_valence_band_top_eV": {"+2": 1.37, "0": 0.6, "-1": 3.57}, "formation_energy_with_fermi_level_in_mid_gap_eV": 0.6, "growth_for_these_energies": {"favours_the_defect": "most", "chemical_potentials_from_elements_at_0_K_eV": {"O": -1.98, "S": -0.92}, "in_equilibrium_with": ["solid CdO from the Materials Project"]}}, "bader_charges": {"method": "Bader's partition of r²SCAN+rVV10's density in our DFT code, on VASP's structures and spins, in units of e. They are usually much smaller than formal charges.", "by_the_cell's_charge": {"0": {"guest": -1.21, "atom_that_it_replaces": -0.94, "nearest_neighbours": [{"element": "Cd", "count": 4, "mean_charge": 1.02, "in_the_perfect_crystal": 0.94}]}}}, "second_code": {"method": "Our DFT code repeated the stable states in r²SCAN+rVV10 as single points on VASP's structures and spins, with its own PAW files and its own energies of the elements. It then searched each for a lower electronic state, with the spin free and the atoms held. The structures, the band edges, any change in a larger supercell and any hydrogen-like estimate are taken from the first calculation, so those aren't checked.", "formation_energy_from_the_elements_in_mid_gap": {"dft_eV": -0.45, "difference_as_percent": 26.1}, "search_by_charge": {"0": "It found no state more than 0.05 eV lower."}}}, "HSE06": {"method": {"name": "HSE06 supercell at one k-point, with the atoms relaxed from where r²SCAN+rVV10 left them after a search in PBEsol, and corrected for its size, with r²SCAN+rVV10's changes of energy in a larger supercell of 96 atoms", "program": "Our DFT code, after the semilocal runs in VASP 6.6.1, with our own scripts for the search, the relaxations and the size correction", "known_error": "As it's run here, against 18 measured levels of s and p elements on a site (13 in Si or Ge), this method was 0.08 eV off on average, or 9% of the gap (36% at worst), and mostly too high, where guessing mid-gap is 32% off. That passed our mark. The tests of the method as it's run here weren't blind: the calculation, and our rules for which values count, were refined after results on those cases had been seen, though nothing was fitted to them."}, "values": {"host_band_gap_eV": 2.23, "stable_charges": [0], "transition_levels": []}}, "DD-RSH-CAM": {"method": {"name": "DD-RSH-CAM supercell at one k-point, with the atoms relaxed from where r²SCAN+rVV10 left them after a search in PBEsol, and corrected for its size, with r²SCAN+rVV10's changes of energy in a larger supercell of 96 atoms", "program": "Our DFT code, after the semilocal runs in VASP 6.6.1, with our own scripts for the search, the relaxations and the size correction", "known_error": "As it's run here, against 16 measured levels of s and p elements on a site (13 in Si or Ge), this method was 0.10 eV off on average, or 10% of the gap (42% at worst), and mostly too high, where guessing mid-gap is 31% off. That passed our mark. It gave no value for 2 more. The tests of the method as it's run here weren't blind: the calculation, and our rules for which values count, were refined after results on those cases had been seen, though nothing was fitted to them."}, "values": {"host_band_gap_eV": 2.81, "stable_charges": [2, 0], "transition_levels": [{"charges": "+2/0", "above_valence_band_eV": 0.24, "below_conduction_band_eV": 2.57}]}}}, "formation_energy_from_the_elements_in_mid_gap": {"about": "The guest comes from its element at 0 K, and any atom that it replaces returns to its own, so no compound limits their chemical potentials. The Fermi level is in the middle of HSE06's gap, and each method has its own lowest charge there. The elements have r²SCAN's structures and magnetic orders in each method, but for weak moments and moves worth under 0.05 eV, and any change that r²SCAN found in a larger supercell is added in each. Unless it's noted otherwise, the r²SCAN and rev-vdW-DF2 values are VASP's, shifted by our DFT code's difference from it on single points in r²SCAN. The HSE06 value comes from the same code and supercells as its levels, with no dispersion forces. The rev-vdW-DF2 value comes from single points in VASP on r²SCAN's structures and spins, at each charge within 0.5 eV of the lowest in r²SCAN. HSE06's and rev-vdW-DF2's formation energies haven't been checked against measurements.", "r²SCAN+rVV10": {"program": "VASP, shifted towards our DFT code", "charge": 0, "energy_eV": -0.45}, "HSE06": {"program": "our DFT code", "charge": 0, "energy_eV": -0.2, "by_charge_with_fermi_level_at_valence_band_top_eV": {"0": -0.2}}, "rev-vdW-DF2": {"program": "VASP, shifted towards our DFT code", "charge": 0, "energy_eV": -0.66}, "agreement": {"on_the_sign": "they agree", "spread_eV": 0.46, "spread_as_percent_of_the_mean_size": 105}}, "explaining_quantities": {"about": "These are for the first supercell, and the charges that came out stable, except those whose energy is only an estimate. Each functional relaxes from the last one's structure, and stops once it's predicted to gain under 8 meV more (16 in r²SCAN, after its first step), so distances may be a few hundredths of an Å off its own minimum, or still the last one's. One k-point can split bonds that should be equal, by as much as 6% for a soft centre in a narrow gap, and so a splitting of that size doesn't show a real distortion. A guest's move off its site may be false too. Orbitals are Kohn–Sham ones at the supercell's one k-point, which misses the band edges, and count from that functional's own valence-band top with no correction for the cell's charge, so they aren't transition levels. The nearest atoms needn't all be bonded.", "host_band_edges_on_r²SCAN+rVV10's_structure_with_the_mean_potentials_aligned": {"r²SCAN+rVV10": {"valence_band_top_eV": 0.0, "conduction_band_bottom_eV": 1.6}, "HSE06": {"valence_band_top_eV": -0.38, "conduction_band_bottom_eV": 1.85}}, "host_static_permittivity_in_r²SCAN_principal_values": [8.5, 8.5, 9.1], "r²SCAN+rVV10": {"moments_and_shares": "within VASP's atomic spheres", "nearest_atoms_of_the_replaced_atom_Å": {"Cd": [2.53, 2.53, 2.53, 2.54]}, "by_charge": {"0": {"no_atom_moved_in_this_functional": true, "nearest_atoms_Å": {"Cd": [2.26, 2.26, 2.26, 2.26]}, "guest_off_its_site_Å": 0.01, "largest_move_of_a_host_atom_Å": 0.29, "the_cell's_moment_μB": 0, "highest_filled_orbital": {"eV": -0.19, "percent_on_the_guest": 2}, "lowest_empty_orbital": {"eV": 2.23, "percent_on_the_guest": 4}}}}, "HSE06": {"moments_and_shares": "Hirshfeld's and Voronoi's, in our DFT code", "nearest_atoms_of_the_replaced_atom_Å": {"Cd": [2.53, 2.53, 2.53, 2.54]}, "by_charge": {"0": {"no_atom_moved_in_this_functional": true, "nearest_atoms_Å": {"Cd": [2.26, 2.26, 2.26, 2.26]}, "guest_off_its_site_Å": 0.01, "largest_move_of_a_host_atom_Å": 0.29, "the_cell's_moment_μB": 0, "highest_filled_orbital": {"eV": -0.21, "percent_on_the_guest": 1}, "lowest_empty_orbital": {"eV": 2.89, "percent_on_the_guest": 6}}}}, "DD-RSH-CAM": {"moments_and_shares": "Hirshfeld's and Voronoi's, in our DFT code", "nearest_atoms_of_the_replaced_atom_Å": {"Cd": [2.53, 2.53, 2.53, 2.54]}, "by_charge": {"+2": {"nearest_atoms_Å": {"S": [1.65], "Cd": [2.31, 2.34, 2.99]}, "guest_off_its_site_Å": 1.44, "largest_move_of_a_host_atom_Å": 1.44, "the_cell's_moment_μB": 0, "highest_filled_orbital": {"eV": -0.22, "percent_on_the_guest": 2}, "lowest_empty_orbital": {"eV": 3.43, "percent_on_the_guest": 5}}, "0": {"nearest_atoms_Å": {"Cd": [2.24, 2.24, 2.24, 2.24]}, "guest_off_its_site_Å": 0.01, "largest_move_of_a_host_atom_Å": 0.31, "the_cell's_moment_μB": 0, "highest_filled_orbital": {"eV": -0.21, "percent_on_the_guest": 1}, "lowest_empty_orbital": {"eV": 3.5, "percent_on_the_guest": 6}}}}}, "structure": {"host": {"relaxed_in": "r²SCAN+rVV10", "relaxed_by": "our DFT code", "cell": {"a": 4.144, "c": 6.736}, "sites": [["Cd", "2b", "1/3", "2/3", 0], ["S", "2b", "1/3", "2/3", 0.3768]], "starting_structure": "a measured one from the Crystallography Open Database"}, "defect_in_r²SCAN+rVV10": {"supercell_vectors_Å": [[8.287, 0.0, -6.736], [-4.144, 7.177, -6.736], [4.144, 7.177, 6.736]], "the_16_nearest_atoms_from_the_guest_by_charge_Å": {"0": [["Cd", -1.85, -1.07, 0.73], ["Cd", 0.0, 2.13, 0.74], ["Cd", 1.85, -1.07, 0.73], ["Cd", -0.01, -0.01, -2.26], ["S", -0.02, 2.34, -3.29], ["S", -0.01, 2.33, 3.3], ["S", 2.02, -1.18, -3.3], ["S", 2.02, -1.19, 3.3], ["S", -2.04, -1.19, -3.29], ["S", -2.05, -1.18, 3.3], ["S", 4.06, 0.0, -0.02], ["S", -2.03, -3.52, -0.02], ["S", -2.03, 3.52, -0.02], ["S", 2.03, 3.53, 0.03], ["S", -4.08, 0.0, 0.03], ["S", 2.04, -3.53, 0.03]]}}}, "notes": {"on all the methods": ["Charges from +2 to −2 were calculated, in a supercell of 48 atoms whose images lie 10.7 Å apart. There, at one mean-value k-point, away from Γ, VASP relaxed 29 defect structures with PBEsol, and then, with r²SCAN+rVV10, the best at each charge that the defect held. A relaxation stops, often at its first step in the second functional, once it is predicted to gain under 4 meV more in the first or 8 meV in the second (16 after its first step), and that gain is counted. One that runs out of steps may have up to 50 meV left. The size correction (after Kumagai and Oba) uses a static permittivity of 8.5 to 9.1 by axis. Of the structures in PBEsol, 4 began from random distortions, at a charge of 0. Where PBEsol left other forms near the best there, the lowest few were relaxed in r²SCAN+rVV10 too. Last, four in PBEsol began from the best structure of a nearby charge. That stage found no clearly lower state that is counted.", "An electron that might trap itself beside it wasn't sought.", "Only the nearest neighbours are listed, so longer bonds may be left out.", "Every value leaves out spin–orbit coupling, which in r²SCAN+rVV10 hardly changes the host's gap.", "The host was relaxed with its symmetry kept. On a coarser k-mesh that both codes took, VASP's gap with the supercell's PAW files differs from our DFT code's in HSE06 by −0.007 eV (−0.3%), and in DD-RSH-CAM by +0.011 eV (+0.4%).", "DD-RSH-CAM's share of exact exchange comes from the electronic permittivity in r²SCAN, and wasn't made self-consistent. Fitted to the screening in the random-phase approximation on r²SCAN's bands, its inverse range is 1.25 Å⁻¹.", "The search can still miss a lower structure. In 91 settled defects of a random sample, twelve further random starting structures at each charge that they held lowered the least energy at some Fermi level by over 0.1 eV in 11, in r²SCAN's first supercell. The median of those falls was 0.4 eV (17% of the gap), and the largest 1.9 eV. Counting unstable charges too, 27 of 424 states fell by over 0.1 eV. This record's values include no such further random structures.", "To scale any error here, 0.1 eV is 4.5% of this crystal's gap in HSE06. The tests and other runs of ours that the methods' notes cite mostly used earlier builds of the programs."], "on r²SCAN+rVV10": ["Aligned by the mean electrostatic potential, HSE06's valence-band top lies 0.38 eV below r²SCAN+rVV10's, and its conduction-band bottom 0.25 eV above r²SCAN+rVV10's, whose gap is 1.60 eV with the supercell's settings. Unless it is said below, a deep level stays put while those edges move, so its depth changes by that edge's shift.", "With r²SCAN+rVV10, VASP also relaxed the states that are stable or nearly so in a larger supercell, of 96 atoms whose images lie 13.5 Å apart, and corrected them likewise. That changed their energies by −0.03 eV at 0. The results include those changes, while the structures are the first cell's. Any other charge takes the change of the nearest one that was repeated. Counting from the valence-band top, the first cell alone gave no level in the gap.", "The defect is neutral at every Fermi level, with no level in the gap. No positive state was found to be stable in the gap (though the crossing (+2/0) lies only 0.38 eV inside the valence band).", "At a charge of 0, it has 4 Cd at 2.26 Å, where S had 4 Cd at 2.53 Å.", "At a charge of +2 it or the atoms near it can rearrange, but the best such structure that was found misses being stable by 0.76 eV where it comes nearest: it has 1 S at 1.67 Å and 2 Cd at 2.32 to 2.35 Å, where S had 4 Cd at 2.53 Å (of which 2 Cd are now 3.01 to 4.51 Å away), and lies 1.4 Å off the site, and one S atom has moved 1.4 Å towards the defect's site.", "With the Fermi level at the valence-band top, the formation energy is 2.87 eV at a charge of +1. By these runs that charge is never stable, and in a larger cell the defect may not keep it.", "O₂ is taken as no richer than at 1000 K and 1 bar, and all else is at 0 K.", "At a charge of −1, where it isn't stable, the last carriers may be the band's own, which only so small a cell holds near the defect.", "The chemical potentials rest on energies at 0 K in r²SCAN+rVV10, by our DFT code, of the elements, the host and any competing phases, each relaxed within its symmetry and searched for lower magnetic states in small cells. Those phases were picked from lists of known and predicted crystals by earlier calculations and learned potentials' estimates, so one may have been missed. Unmeasured cells that seem to be only the host with a little of the guest weren't counted.", "The formation energy depends only on the difference between the two chemical potentials, and other pairs may give the same."], "on HSE06": ["Our DFT code then relaxed the perfect cell and four of the defect's structures in HSE06, on the same lattice but without dispersion forces. The perfect cell's atoms hardly moved. The valence-band top and the gap of 2.23 eV are HSE06's by our DFT code for the crystal's own cell, whose atoms were relaxed likewise, but on a k-mesh and with its symmetry kept. That hardly changed the gap.", "At each structure's end our DFT code searched for a lower electronic state, with the net spin free. The atoms were held in that search, so it can miss a state that is lower only once they have moved. For the states that count it found none more than 0.03 eV lower.", "With r²SCAN+rVV10, VASP also relaxed the states that are stable or nearly so in a larger supercell, of 96 atoms whose images lie 13.5 Å apart, and corrected them likewise. That changed their energies by −0.03 eV at 0. HSE06 wasn't run in that cell, and its energies at those charges are given the same changes. Any other charge takes the change of the nearest one that was repeated.", "The defect is neutral at every Fermi level, with no level found in the gap. No positive state was found to be stable in the gap (though the crossing (+2/0) lies only 0.13 eV inside the valence band). No negative state was found to be stable in the gap.", "Counting from the valence-band top, the study from r²SCAN+rVV10's energies, in the same gap, has no level in the gap.", "At a charge of 0, it has 4 Cd at 2.26 Å, where S had 4 Cd at 2.53 Å.", "At a charge of +2 it can rearrange, but the best such structure that was found misses being stable by 0.27 eV where it comes nearest: it has 1 S at 1.66 Å and 2 Cd at 2.32 to 2.35 Å, where S had 4 Cd at 2.53 Å (of which 2 Cd are now 3.00 to 4.52 Å away), and lies 1.4 Å off the site, and one S atom has moved 1.4 Å towards the defect's site.", "The defect's own relaxation in HSE06 gained 0.01 eV at +2, 0.02 eV at +1, 0.00 eV at 0 and 0.00 eV at −1."], "on DD-RSH-CAM": ["Our DFT code then relaxed the perfect cell and four of the defect's structures in DD-RSH-CAM, on the same lattice but without dispersion forces. The perfect cell's atoms hardly moved. The valence-band top and the gap of 2.81 eV are DD-RSH-CAM's by our DFT code for the crystal's own cell, whose atoms were relaxed likewise, but on a k-mesh and with its symmetry kept. That hardly changed the gap. DD-RSH-CAM's share of exact exchange falls from 100% at short range to 18% at long range, which is the inverse of the crystal's electronic permittivity, and is half way between at 0.4 Å.", "At each structure's end our DFT code searched for a lower electronic state, with the net spin free. The atoms were held in that search, so it can miss a state that is lower only once they have moved. For the states that count it found none more than 0.03 eV lower.", "With r²SCAN+rVV10, VASP also relaxed the states that are stable or nearly so in a larger supercell, of 96 atoms whose images lie 13.5 Å apart, and corrected them likewise. That changed their energies by −0.03 eV at 0. DD-RSH-CAM wasn't run in that cell, and its energies at those charges are given the same changes. Any other charge takes the change of the nearest one that was repeated.", "As the Fermi level rises through the gap, the defect's charge goes from +2 to 0. (+2/0) lies 0.24 eV above the valence-band top and 2.57 eV below the conduction-band bottom. It takes more than one electron at once (negative U), and there the charge +1 lies 1.85 eV higher. No negative state was found to be stable in the gap (though the crossing (0/−1) lies only 0.48 eV inside the conduction band).", "Counting from the valence-band top, the study from r²SCAN+rVV10's energies, in HSE06's gap of 2.2 eV, has no level in the gap.", "At a charge of 0, it has 4 Cd at 2.24 Å, where S had 4 Cd at 2.53 Å. At a charge of +2, it has 1 S at 1.65 Å and 2 Cd at 2.31 to 2.34 Å, where S had 4 Cd at 2.53 Å (of which 2 Cd are now 2.99 to 4.51 Å away), and lies 1.4 Å off the site, and one S atom has moved 1.4 Å towards the defect's site.", "The defect's own relaxation in DD-RSH-CAM gained 0.02 eV at +2, 0.05 eV at +1, 0.02 eV at 0 and 0.02 eV at −1.", "That near the valence-band top, and at so high a charge, (+2/0) may not lie in the gap at all, given the error of the correction for the cell's size."]}, "run_times": ["HSE06 single point, with a search for lower states, in our DFT code (48 atoms): 294 s on 8 vCPUs (AMD EPYC).", "HSE06 relaxation, with a search for lower states, in our DFT code, 5 runs (48 atoms): 166 to 804 s each on 8 vCPUs (AMD EPYC).", "HSE06 band edges of the host in our DFT code (4 atoms): 8 s on 16 vCPUs (AMD EPYC).", "HSE06 relaxation of the host's own cell in our DFT code (4 atoms): 7 s on 8 vCPUs (AMD EPYC).", "DD-RSH-CAM single point, with a search for lower states, in our DFT code (48 atoms): 407 s on 8 vCPUs (AMD EPYC).", "DD-RSH-CAM relaxation, with a search for lower states, in our DFT code, 5 runs (48 atoms): 246 to 3,650 s each on 8 vCPUs (AMD EPYC, Intel Xeon).", "DD-RSH-CAM band edges of the host in our DFT code (4 atoms): 10 s on 16 vCPUs (AMD EPYC).", "DD-RSH-CAM relaxation of the host's own cell in our DFT code (4 atoms): 24 s on 8 vCPUs (Intel Xeon).", "HSE06 single point of a reference in our DFT code, 2 runs (2 to 32 atoms): 10 to 114 s each on 8 vCPUs (AMD EPYC).", "r²SCAN+rVV10 single point, with a search for lower states, in our DFT code, 2 runs (48 atoms): 81 to 82 s each on 8 vCPUs (Intel Xeon).", "r²SCAN+rVV10 single point of a reference in our DFT code, 2 runs (2 to 32 atoms): 8 to 19 s each on 8 vCPUs (AMD EPYC)."]}